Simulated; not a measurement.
{"formula": "AgSBr", "space_group": "C2/m", "property": "relaxed structure and formation energy", "method": {"name": "r²SCAN+rVV10", "program": "dft"}, "notes": ["A learned potential took the relaxation's first steps, and DFT finished it. No distortion of lower symmetry was looked for, except any that an order of spins or orbitals brings, so the crystal may be unstable against one.", "The hull is built from a list of measured and predicted phases of these elements, in the same method. Most of those were relaxed by a learned potential and then loosely by DFT, which in a few left the potential's cell as it was.", "In our tests the cohesive energies of 22 transition metals missed by 0.4 eV per atom on average, and a compound carries its elements' errors in proportion.", "The states at the Fermi level are averaged over about 0.1 eV.", "The formation energy is relative to fcc Ag, orthorhombic S₈ and solid Br₂.", "Our list of phases has no other structure of this formula, so none was compared."], "values": {"formation_energy_eV_per_atom": -0.237, "energy_above_hull_meV_per_atom": 53, "cohesive_energy_eV_per_atom": 2.81, "band_gap_eV": 0.0, "states_at_fermi_level_per_eV_per_atom": 0.34, "unenhanced_sommerfeld_coefficient_mJ_per_K2_per_mol_of_atoms": 0.8, "density_g_per_cm3": 5.1, "volume_Å3_per_atom": 23.87, "magnetic_order": "none", "dimensions_of_bonding": 3, "is_polar": false, "nearest_neighbours_Å": {"S–S": 1.97, "Ag–S": 2.53, "Ag–Br": 2.67}, "neighbours": {"Ag": "2 S at 2.53 Å and 4 Br (2 at 2.67, 1 at 3.03 and 1 at 3.11 Å) [AgS₂Br₄ octahedron, uneven bonds, angles 84 to 95°]", "S": "1 S at 1.97 Å and 2 Ag at 2.53 Å", "Br": "4 Ag (2 at 2.67, 1 at 3.03 and 1 at 3.11 Å, the nearest two 89° apart)"}, "shortest_distances_of_other_pairs_Å": {"Ag–Ag": 3.74}, "lowest_mixture_of_other_formulas": [{"formula": "AgBr", "space_group": "Fm-3m", "share_of_atoms": 0.667, "formation_energy_eV_per_atom": -0.436, "structure_is_from": "the Materials Project"}, {"formula": "S", "share_of_atoms": 0.333}], "energy_above_that_mixture_meV_per_atom": 53}, "structure": {"cell": {"a": 13.007, "b": 3.74, "c": 6.136, "beta": 106.27}, "sites": [["Ag", "4i", 0.1786, 0, 0.2039], ["S", "4i", 0.4569, 0, 0.8404], ["Br", "4i", 0.1692, 0, 0.7046]], "relaxed_in": "r²SCAN+rVV10", "before_relaxation": {"source": "a calculated one from the Alexandria database", "space_group": "C2/m", "cell": {"a": 13.341, "b": 3.828, "c": 6.491, "beta": 106.94}, "sites": [["Ag", "4i", 0.1771, 0, 0.1968], ["S", "4i", 0.455, 0, 0.8494], ["Br", "4i", 0.1767, 0, 0.7087]]}}, "notes_on_the_results": {"notes": ["Through its 2 S and 4 Br, Ag shares edges with 6 Ag, and corners with 2 Ag (Ag–Br–Ag 176°).", "The strongest bonds, judged by their lengths, form a three-dimensional network, which would be layers without the Ag–Br bonds of 3.11 Å or more.", "No lower state came from starting with parallel or opposed spins."], "on_the_method": {"known_error": "On compounds with a large volume per atom in our tests, it missed measured formation enthalpies by 0.06 eV per atom and volumes by 1.7% on average. Its competing phases and elements may have used any of our builds. Put on one zero, their energies agreed within 0.13 meV per atom in nine of ten, but about one magnetic run in fifty ended in another state."}}, "run_times": {"relaxation_and_ground_state": ["The learned potential PET-MAD, first guess at the structure, which DFT may not use (6 atoms): 14 s on 4 vCPUs (AMD EPYC).", "r²SCAN+rVV10 single point, 11 runs (6 atoms): from 7 s (240 k-points, light settings) to 24 s (225 k-points, spin-polarised, light settings) on 4 vCPUs (Intel Xeon), summing to 3.1 min.", "r²SCAN+rVV10 single point, 8 runs (12 atoms, spin-polarised, light settings): from 6 s (120 k-points) to 22 s (144 k-points) on 16 vCPUs, summing to 93 s.", "r²SCAN+rVV10 relaxation, 2 runs (6 atoms): 16 s (240 k-points, 9 steps) and 30 s (640 k-points, 7 steps) on 16 vCPUs (Intel Xeon).", "r²SCAN+rVV10 single point with band energies (6 atoms, 360 k-points, bands at 404 k-points): 9 s on 16 vCPUs (Intel Xeon).", "Together these used 53 vCPU-minutes."]}}